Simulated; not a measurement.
{"material": "amorphous Ba₀.₉Hf₀.₁O₁.₁ on Ge", "family": "amorphous insulators on silicon, germanium and other cubic channels", "design": {"channel": "Ge", "host": "Ba", "guest": "Hf", "share": 0.1, "nitrogen": 0}, "what": "one cell of amorphous Ba₀.₉Hf₀.₁O₁.₁", "formula": "Ba39Hf4O47", "method": "Quenched from the melt with the learned potential PET-MAD, which also gave the vibrations, and relaxed with its cell in r²SCAN (our DFT code). The gap with vibrations is from one snapshot, so its difference from the gap at rest is noisy. A gap is at Γ. It passes over one filled level for every 20 anions, and up to as many empty ones that are spread over fewer than ten atoms. Our DFT code is version 0.2.0, and VASP is version 6.6.1, in our patched build r10. PET-MAD gives forces in two ways, as the gradient of its energy and by a quicker direct prediction, which needn't agree with it. This cell was quenched with the gradient, and the glasses in the method's own check against measurements with the direct forces. The optical permittivity is from r²SCAN in VASP.", "check_against_measurements": {"summary": "This method failed its check, against internal photoemission from one group on 12 channels and photoemission from seven groups on silicon. Between channels, a change in the insulator's conduction edge over the channel's valence edge was 0.68 eV off (root mean square), where 0.5 was allowed and predicting no change gives 0.70. A change of insulator was 0.69 eV off for electrons, against 0.64, and 0.87 for holes, against 0.92. Without silica, both were about twice as far off as predicting no change. Against internal photoemission, the conduction edges of insulators other than silica lay 0.5 eV too low on silicon, on average, and 0.5 eV too high on germanium. Barriers for holes were 0.7 eV too high on average, and Al₂O₃'s and HfO₂'s on silicon 0.9 to 2.3 eV too high. Nine of the alloy channels weren't compared, SiGe among them. The channel's gap, which the barrier for electrons subtracts, is unchecked, as are the density, the permittivity and the bonds.", "properties": {}}, "caveats": ["By our own rule, a cell is partly crystallised if its cations' strongest Bragg peak is over half a perfect crystal's. Glassy ones have 0.15 to 0.4 of it, and some lie between.", "The hybrid's gaps of these glasses can miss those of real films by about 2 eV either way. Silica's is 9.9 eV against a measured 8.9 (Afanas'ev and Stesmans, 2000)."], "quench_ps": 13.8, "partly_crystallised": false, "density_g_cm3": 5.644, "optical_permittivity_zz": 3.697, "gap_ev": {"r2scan": 2.83, "hse06": 3.706, "dielectric_dependent_pbe0": 4.596, "dielectric_dependent_pbe0_with_vibrations": 4.352}, "cations": {"Ba": {"anions_around": 5.0, "median_bond_angstrom": 2.671}, "Hf": {"anions_around": 4.75, "median_bond_angstrom": 2.003}}, "largest_force_left_ev_angstrom": 0.05, "structure_from_learned_potential": {"lattice_angstrom": [[12.679, 0.0, 0.0], [0.0, 12.679, 0.0], [0.0, 0.0, 12.679]], "sites_fractional": [["Ba", 0.4248, 0.3565, 0.1037], ["Ba", 0.3775, 0.8134, 0.1848], ["Ba", 0.863, 0.2328, 0.948], ["O", 0.1604, 0.7193, 0.5029], ["O", 0.9095, 0.9122, 0.5507], ["O", 0.0198, 0.1879, 0.8439], ["O", 0.4061, 0.7095, 0.8275], ["O", 0.5723, 0.0298, 0.3916], ["Ba", 0.9784, 0.0727, 0.659], ["O", 0.8289, 0.9778, 0.7534], ["Ba", 0.6851, 0.4836, 0.0006], ["O", 0.5036, 0.1893, 0.9931], ["O", 0.3692, 0.0835, 0.6629], ["O", 0.1116, 0.5553, 0.7033], ["Ba", 0.7833, 0.0221, 0.4176], ["O", 0.7529, 0.6706, 0.0008], ["O", 0.0103, 0.8096, 0.8953], ["O", 0.6675, 0.5552, 0.6675], ["O", 0.9875, 0.2829, 0.0939], ["Ba", 0.538, 0.712, 0.6697], ["O", 0.3838, 0.6733, 0.3403], ["O", 0.5041, 0.3613, 0.2877], ["Ba", 0.4466, 0.1599, 0.3166], ["Ba", 0.2166, 0.0271, 0.2387], ["Ba", 0.4263, 0.4626, 0.4631], ["O", 0.8717, 0.7156, 0.6445], ["O", 0.249, 0.8611, 0.3555], ["Ba", 0.5502, 0.579, 0.2418], ["Hf", 0.7956, 0.857, 0.6549], ["Ba", 0.3055, 0.5752, 0.98], ["O", 0.0308, 0.3287, 0.5968], ["Ba", 0.0546, 0.7801, 0.0874], ["O", 0.3904, 0.3667, 0.6306], ["Ba", 0.2474, 0.9916, 0.5361], ["Hf", 0.3126, 0.7423, 0.4672], ["O", 0.3973, 0.8526, 0.5427], ["Ba", 0.6441, 0.0553, 0.8676], ["Hf", 0.9354, 0.3007, 0.4787], ["O", 0.7408, 0.1505, 0.255], ["Ba", 0.7841, 0.5813, 0.511], ["O", 0.2318, 0.7065, 0.1027], ["Ba", 0.1745, 0.3056, 0.2842], ["O", 0.7855, 0.0485, 0.0165], ["O", 0.7022, 0.7957, 0.7842], ["O", 0.3095, 0.1871, 0.1314], ["Ba", 0.9139, 0.0869, 0.1755], ["Ba", 0.7831, 0.7186, 0.2118], ["O", 0.7483, 0.4691, 0.1797], ["O", 0.8424, 0.9045, 0.2667], ["O", 0.2838, 0.0764, 0.9264], ["Ba", 0.6959, 0.3561, 0.6895], ["Ba", 0.0914, 0.0088, 0.9056], ["O", 0.9409, 0.1501, 0.4566], ["Ba", 0.2007, 0.5928, 0.2618], ["Ba", 0.6412, 0.0028, 0.1664], ["Ba", 0.0368, 0.3942, 0.7893], ["O", 0.7929, 0.3569, 0.5078], ["Ba", 0.2361, 0.2665, 0.5705], ["O", 0.6031, 0.186, 0.732], ["Hf", 0.4011, 0.0799, 0.0306], ["O", 0.3767, 0.6293, 0.5594], ["O", 0.4968, 0.5544, 0.0451], ["Ba", 0.3098, 0.534, 0.7235], ["Ba", 0.1716, 0.2661, 0.9987], ["Ba", 0.8118, 0.6162, 0.804], ["O", 0.2335, 0.4239, 0.4323], ["Ba", 0.5476, 0.0476, 0.5884], ["O", 0.9892, 0.383, 0.3597], ["Ba", 0.7019, 0.3255, 0.3115], ["Ba", 0.0177, 0.8249, 0.3884], ["Ba", 0.8293, 0.8655, 0.9331], ["O", 0.1456, 0.9509, 0.7087], ["Ba", 0.3401, 0.9189, 0.7954], ["O", 0.4195, 0.0088, 0.173], ["O", 0.2604, 0.1568, 0.4027], ["O", 0.4817, 0.9585, 0.9537], ["O", 0.2377, 0.4382, 0.1435], ["O", 0.582, 0.7898, 0.1812], ["Ba", 0.5649, 0.8261, 0.3979], ["O", 0.078, 0.9734, 0.1139], ["O", 0.6702, 0.8781, 0.5661], ["O", 0.9996, 0.6604, 0.2672], ["Ba", 0.0877, 0.5306, 0.5108], ["Ba", 0.0674, 0.7605, 0.7067], ["Ba", 0.4109, 0.2374, 0.7889], ["O", 0.8209, 0.4074, 0.8444], ["Ba", 0.9441, 0.4605, 0.1799], ["O", 0.253, 0.3914, 0.8698], ["O", 0.6759, 0.6566, 0.3776], ["Ba", 0.5592, 0.7495, 0.966]]}, "structure_after_r2scan": {"lattice_angstrom": [[12.001, 0.255, -0.007], [0.255, 12.955, -0.513], [-0.007, -0.513, 12.934]], "sites_fractional": [["Ba", 0.4254, 0.3473, 0.1135], ["Ba", 0.3569, 0.8209, 0.2059], ["Ba", 0.8322, 0.239, 0.9205], ["O", 0.1424, 0.7035, 0.49], ["O", 0.895, 0.9402, 0.5419], ["O", 0.0118, 0.1891, 0.8431], ["O", 0.4083, 0.7168, 0.8127], ["O", 0.5733, 0.0364, 0.4171], ["Ba", 0.9881, 0.0776, 0.6679], ["O", 0.8481, 0.9708, 0.7601], ["Ba", 0.6879, 0.4915, 0.9826], ["O", 0.4869, 0.1771, 0.0026], ["O", 0.4044, 0.0891, 0.6883], ["O", 0.1189, 0.5508, 0.7149], ["Ba", 0.7862, 0.0458, 0.4008], ["O", 0.7433, 0.6737, 0.9804], ["O", 0.02, 0.802, 0.8965], ["O", 0.6848, 0.5553, 0.6308], ["O", 0.957, 0.2793, 0.0887], ["Ba", 0.5448, 0.7247, 0.6579], ["O", 0.3789, 0.6763, 0.35], ["O", 0.511, 0.3754, 0.2922], ["Ba", 0.471, 0.1614, 0.3166], ["Ba", 0.1888, 0.0383, 0.2703], ["Ba", 0.4512, 0.4746, 0.471], ["O", 0.8944, 0.7282, 0.614], ["O", 0.2287, 0.8683, 0.3842], ["Ba", 0.5425, 0.5822, 0.2323], ["Hf", 0.805, 0.8643, 0.6482], ["Ba", 0.2726, 0.5465, 0.9912], ["O", 0.0449, 0.2966, 0.5836], ["Ba", 0.0445, 0.786, 0.0936], ["O", 0.4481, 0.3729, 0.6402], ["Ba", 0.2762, 0.0052, 0.5446], ["Hf", 0.3016, 0.7409, 0.4748], ["O", 0.3963, 0.8443, 0.5515], ["Ba", 0.6328, 0.0506, 0.8764], ["Hf", 0.948, 0.2799, 0.4608], ["O", 0.703, 0.1503, 0.2473], ["Ba", 0.8042, 0.589, 0.4814], ["O", 0.2251, 0.6961, 0.1206], ["Ba", 0.1846, 0.3032, 0.2946], ["O", 0.7799, 0.0414, 0.0073], ["O", 0.7176, 0.7919, 0.7647], ["O", 0.2952, 0.1903, 0.1458], ["Ba", 0.9041, 0.1032, 0.1605], ["Ba", 0.7769, 0.7154, 0.2002], ["O", 0.741, 0.4809, 0.1671], ["O", 0.8178, 0.9047, 0.2519], ["O", 0.2662, 0.0665, 0.9405], ["Ba", 0.6835, 0.3606, 0.6698], ["Ba", 0.0685, 0.0021, 0.9131], ["O", 0.9991, 0.1663, 0.3612], ["Ba", 0.1882, 0.5932, 0.2701], ["Ba", 0.6392, 0.9792, 0.1539], ["Ba", 0.0448, 0.3814, 0.7784], ["O", 0.7936, 0.2582, 0.4978], ["Ba", 0.273, 0.2782, 0.575], ["O", 0.6399, 0.2136, 0.7836], ["Hf", 0.3842, 0.0738, 0.0467], ["O", 0.3545, 0.6301, 0.5676], ["O", 0.4782, 0.5288, 0.0331], ["Ba", 0.3348, 0.5415, 0.7347], ["Ba", 0.154, 0.2584, 0.0014], ["Ba", 0.8263, 0.6157, 0.774], ["O", 0.2533, 0.4154, 0.4435], ["Ba", 0.5898, 0.081, 0.6071], ["O", 0.9504, 0.4086, 0.3887], ["Ba", 0.7142, 0.3315, 0.2949], ["Ba", 0.0046, 0.8197, 0.4035], ["Ba", 0.8223, 0.8538, 0.9246], ["O", 0.1528, 0.9521, 0.7084], ["Ba", 0.3487, 0.9291, 0.795], ["O", 0.4068, 0.0088, 0.1858], ["O", 0.2845, 0.1616, 0.4155], ["O", 0.4811, 0.9514, 0.9724], ["O", 0.2107, 0.4332, 0.1421], ["O", 0.5611, 0.778, 0.1795], ["Ba", 0.5653, 0.84, 0.4052], ["O", 0.0769, 0.9745, 0.1152], ["O", 0.6595, 0.8886, 0.5811], ["O", 0.9856, 0.6609, 0.2553], ["Ba", 0.0978, 0.5235, 0.5261], ["Ba", 0.0913, 0.7584, 0.7115], ["Ba", 0.423, 0.2505, 0.8148], ["O", 0.8265, 0.4187, 0.8261], ["Ba", 0.9455, 0.4563, 0.186], ["O", 0.2466, 0.3751, 0.8687], ["O", 0.6753, 0.6649, 0.3711], ["Ba", 0.5327, 0.7426, 0.9707]]}, "run_times": ["r²SCAN and HSE06 on the channel's crystal in our DFT code (8 atoms): 44 s on 16 vCPUs (Intel Xeon).", "melt and quench of the insulator on the channel with PET-MAD, 10 runs (213 atoms): 721 to 1,170 s each on 16 vCPUs (AMD EPYC).", "r²SCAN relaxation of the stack in our DFT code, 10 runs (213 atoms): 396 to 1,204 s each on 16 vCPUs (AMD EPYC, Intel Xeon).", "melt, quench and vibrations of the glass with PET-MAD, on its energy's gradient, 6 runs (90 atoms): 2,021 to 2,104 s each on 4 vCPUs (AMD EPYC).", "r²SCAN relaxation of the glass in our DFT code, 6 runs (90 atoms): 388 to 1,434 s each on 16 vCPUs (Intel Xeon).", "levels of the glass in our DFT code, once with HSE06 and twice with dielectric-dependent PBE0, 6 runs (90 atoms): 337 to 1,194 s each on 16 vCPUs (AMD EPYC, Intel Xeon)."]}